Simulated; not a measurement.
{"reaction": "GaMe2(NMe2) → GaMe(NMe2) + Me", "what": "Loss of Me from (dimethylamido)dimethylgallium as a radical, in the gas", "ligands": {"Me": "methyl", "NMe2": "dimethylamido"}, "about": "Each species is calculated as one uncharged molecule in vacuum, in its lowest form found, whatever its form in a real solid, liquid or vapour. Molecules are chosen to fill series, and some have never been made.", "series": ["Loss of Me from MMe2(NMe2) as a radical, in the gas", "Loss of X from Ga(NMe2)X2 as a radical, in the gas", "Loss of Me from GaMe2Z as a radical, in the gas", "Loss of Me from GaMeₙ(NMe2)₃₋ₙ as a radical, in the gas"], "method": {"program": "The DFT code, in Gaussian basis sets, with all electrons and scalar relativity (X2C).", "structures": "Shapes, conformers and spins were searched with the learned potential OrbMol-v2. The lowest few of each spin were then relaxed in PBE0-D3(BJ), which also gave the harmonic vibrations. That used x2c-TZVPPall on C and H, and the energies' basis on other atoms.", "energies": "Single points on those structures, each with a search for lower electronic states, in x2c-TZVPPall (quadruple zeta from K on) with added diffuse functions, and with no counterpoise correction. Open shells are unrestricted, and so is a singlet where that lowers it. Each species has the spin that is lowest in ωB97M-V, which is the main method. ωB97M(2) is a double hybrid.", "CCSD(T)": "On restricted Hartree–Fock orbitals, in x2c-TZVPPall, plus MP2's change on going to x2c-QZVPPall with added diffuse functions. Hf to Hg instead have cc-pwCVTZ-PP and cc-pwCVQZ-PP, with core potentials. The valence is correlated, with any shells just under it, and the rest is frozen. It isn't extrapolated to a complete basis.", "thermal_terms": "An ideal gas at 1 bar, of rigid rotors with PBE0-D3(BJ)'s unscaled harmonic vibrations. The entropy of modes under about 100 cm⁻¹ is damped by Grimme's formula. Only one conformer counts, so entropies and free energies of floppy molecules are rough. All the methods share these terms, and the spin–orbit shift.", "charges_and_bond_orders": "Intrinsic charges and spin populations come from the DFT code's own form of intrinsic atomic orbitals, and bond orders are Wiberg–Mayer indices in similar orbitals.", "spin_orbit_coupling": "Only degenerate radicals' first-order lowering is counted, from their PBE0 orbitals, or for a free atom from the DFT code's built-in PBE atom."}, "check_against_measurements": "This reaction counts as unchecked, as the check had too few cases like it. On 36 measured main-group bond enthalpies (nearly all to H, halogens or alkyls, and none of them to Ga or In), ωB97M-V is off by a mean of 10 kJ/mol (3.1%), and passes the marks that were set beforehand.", "check_of_the_search": "Of 139 random reactions that were searched again, with 2.5 times the effort and other random starts, 0 of 263 species and 2 of 32 saddles came out over 4 kJ/mol lower. The largest fall in a barrier was 41 kJ/mol (13%). The reaction enthalpies moved by a mean of 0.1 kJ/mol (0.04%). That leaves out 1 whose repeat hadn't ended.", "products_less_reactants": {"enthalpy_at_298_K_kJ_per_mol": {"ωB97M-V": 323.8, "PBE0-D3(BJ)": 312.2, "r²SCAN-D4": 296.4, "ωB97M(2)": 326.0, "CCSD(T)": 324.0}, "agreement": "The 5 values agree on its sign. They span 30 kJ/mol, or 9% of ωB97M-V's.", "its_parts_kJ_per_mol": {"ωB97M-V electronic energy": 337.7, "spin–orbit shift": 0.0, "PBE0-D3(BJ) zero-point energy": -18.0, "heating to 298 K": 4.1}, "PBE0-D3(BJ)_entropy_at_298_K_J_per_mol_K": 160, "ωB97M-V_Gibbs_energy_at_1_bar_kJ_per_mol": {"298 K": 276, "500 K": 242, "700 K": 209}, "D3(BJ)_dispersion's_part_of_PBE0's_value_kJ_per_mol": 5.8}, "the_broken_bond_in_PBE0-D3(BJ)": {"ligand": "Me", "distances_Å": {"Ga–C": 1.957}, "bond_order": 0.89, "relaxed_force_constant_N_per_m": 234, "ligand's_intrinsic_charge_e": -0.3, "ligand's_Bader_charge_e": -0.42, "electronic_energy_to_part_the_unrelaxed_fragments_kJ_per_mol": 363, "their_relaxation_afterwards_kJ_per_mol": {"the rest": -1, "the ligand": -36}}, "ceilings_on_the_rate": {"method": "A rough ceiling, as no path was searched: the equilibrium constant, times the rate at which the two products would rejoin if every collision of hard spheres 5 Å across did so, and at most kT/h. A barrier to rejoining, a change of spin or the need to line up makes the real rate lower, perhaps by powers of ten. It's the forward rate alone, in the high-pressure limit, so a small molecule at a reactor's pressure can be far slower, and a surface far faster. The rates aren't checked against measurements, and an error of 10 kJ/mol changes one 8-fold at 300 °C. The methods share their entropies, whose error can be tenfold too, and isn't in the spread.", "200 °C": {"log10_of_the_rate_per_s": {"ωB97M-V": -17.2, "PBE0-D3(BJ)": -16.0, "r²SCAN-D4": -14.2, "ωB97M(2)": -17.5, "CCSD(T)": -17.3}, "spread_across_methods_in_powers_of_ten": 3.3, "in_ωB97M-V": {"set_by": "the products' parting", "ΔH_kJ_per_mol": 324, "log10_of_the_prefactor_of_exp(−ΔH/RT)_per_s": 18.5}}, "300 °C": {"log10_of_the_rate_per_s": {"ωB97M-V": -11.0, "PBE0-D3(BJ)": -9.9, "r²SCAN-D4": -8.5, "ωB97M(2)": -11.2, "CCSD(T)": -11.0}, "spread_across_methods_in_powers_of_ten": 2.7, "in_ωB97M-V": {"set_by": "the products' parting", "ΔH_kJ_per_mol": 323, "log10_of_the_prefactor_of_exp(−ΔH/RT)_per_s": 18.5}}, "400 °C": {"log10_of_the_rate_per_s": {"ωB97M-V": -6.6, "PBE0-D3(BJ)": -5.7, "r²SCAN-D4": -4.5, "ωB97M(2)": -6.8, "CCSD(T)": -6.6}, "spread_across_methods_in_powers_of_ten": 2.3, "in_ωB97M-V": {"set_by": "the products' parting", "ΔH_kJ_per_mol": 323, "log10_of_the_prefactor_of_exp(−ΔH/RT)_per_s": 18.4}}}, "species": [{"species": "GaMe2(NMe2)", "name": "(dimethylamido)dimethylgallium", "formula": "C4H12GaN", "spin": "singlet", "starts_relaxed": {"by the learned potential": 24, "by DFT, until clearly higher": 1}, "in_PBE0-D3(BJ)": {"bonds_to_the_centre": [{"ligand": "Me", "count": 2, "distances_Å": {"Ga–C": 1.956}, "bond_order": 0.89, "relaxed_force_constant_N_per_m": 235, "ligand's_intrinsic_charge_e": -0.3}, {"ligand": "NMe2", "count": 1, "distances_Å": {"Ga–N": 1.824}, "bond_order": 1.0, "relaxed_force_constant_N_per_m": 349, "ligand's_intrinsic_charge_e": -0.3}], "angles_degrees": {"C–Ga–C": [128], "C–Ga–N": [116]}, "centre's_charge_e": {"intrinsic": 0.9, "Bader": 1.4}, "dipole_moment_D": 0.16, "highest_filled_level_eV": -5.98, "orbital_gap_eV": 5.65, "zero_point_energy_kJ_per_mol": 402.9, "entropy_at_298_K_J_per_mol_K": 411, "strongest_harmonic_infrared_bands_[cm⁻¹,km/mol]": [[769, 61], [1020, 103], [1245, 78], [2968, 254], [2994, 114]], "atoms_Å": "Ga 0.000 0.000 0.000; C 0.496 -1.528 1.116; H 1.140 -1.211 1.938; H -0.383 -2.015 1.539; H 1.049 -2.267 0.532; C -1.794 0.694 -0.357; H -1.877 1.735 -0.036; H -2.015 0.664 -1.427; H -2.555 0.114 0.165; C 1.200 2.028 -1.655; N 1.379 0.884 -0.803; C 2.760 0.516 -0.652; H 1.591 1.847 -2.668; H 1.722 2.913 -1.265; H 0.143 2.281 -1.748; H 2.862 -0.354 0.000; H 3.355 1.332 -0.215; H 3.224 0.265 -1.618"}}, {"species": "GaMe(NMe2)", "name": "(dimethylamido)(methyl)gallium", "formula": "C3H9GaN", "spin": "doublet", "⟨S²⟩_in_ωB97M-V": 0.753, "starts_relaxed": {"by the learned potential": 24, "by DFT, until clearly higher": 1}, "in_PBE0-D3(BJ)": {"bonds_to_the_centre": [{"ligand": "Me", "count": 1, "distances_Å": {"Ga–C": 1.99}, "bond_order": 0.93, "relaxed_force_constant_N_per_m": 186, "ligand's_intrinsic_charge_e": -0.26}, {"ligand": "NMe2", "count": 1, "distances_Å": {"Ga–N": 1.834}, "bond_order": 1.04, "relaxed_force_constant_N_per_m": 328, "ligand's_intrinsic_charge_e": -0.29}], "angles_degrees": {"C–Ga–N": [117]}, "centre's_charge_e": {"intrinsic": 0.55, "Bader": 0.9}, "centre's_intrinsic_spin_population": 0.79, "dipole_moment_D": 0.59, "highest_filled_level_eV": -5.3, "orbital_gap_eV": 3.13, "zero_point_energy_kJ_per_mol": 306.6, "entropy_at_298_K_J_per_mol_K": 376, "strongest_harmonic_infrared_bands_[cm⁻¹,km/mol]": [[1004, 116], [1237, 59], [2972, 239], [3002, 99], [3104, 39]], "atoms_Å": "Ga 0.000 0.000 0.000; C -1.428 0.602 1.249; H -1.057 0.522 2.273; H -1.665 1.646 1.035; H -2.326 -0.002 1.141; C 1.829 2.012 0.953; N 1.590 0.911 0.055; C 2.722 0.611 -0.779; H 0.951 2.210 1.570; H 2.672 1.809 1.628; H 2.067 2.936 0.406; H 3.607 0.343 -0.184; H 3.004 1.469 -1.407; H 2.500 -0.228 -1.442"}}, {"species": "Me", "name": "methyl radical", "formula": "CH3", "smiles": "[CH3]", "spin": "doublet", "⟨S²⟩_in_ωB97M-V": 0.753}], "run_times": ["search over shapes, conformers and spins, with the learned potential OrbMol-v2, 3 runs (4 to 18 atoms): 14 to 68 s each on 4 vCPUs (AMD EPYC).", "PBE0-D3(BJ) relaxations and vibrations, in the DFT code (18 atoms): 128 s on 8 vCPUs (AMD EPYC).", "single points in four functionals, with PBE0's charges and bond orders, in the DFT code (18 atoms): 94 s on 8 vCPUs (AMD EPYC).", "PBE0-D3(BJ) relaxations and vibrations, in the DFT code, 2 runs (4 to 14 atoms): 14 to 197 s each on 4 vCPUs (AMD EPYC, Intel Xeon).", "single points in four functionals, with PBE0's charges and bond orders, in the DFT code, 2 runs (4 to 14 atoms): 15 to 93 s each on 4 vCPUs (AMD EPYC).", "CCSD(T) in a triple-zeta basis, and MP2 in a quadruple-zeta one, in the DFT code, 2 runs (14 to 18 atoms): 180 to 270 s each on 16 vCPUs (AMD EPYC).", "CCSD(T) in a triple-zeta basis, and MP2 in a quadruple-zeta one, in the DFT code (4 atoms): 4 s on 4 vCPUs (AMD EPYC).", "PBE0-D3(BJ) single points of the two unrelaxed fragments, in the DFT code (14 atoms): 6 s on 4 vCPUs (AMD EPYC)."]}